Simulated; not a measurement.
{"formula": "Mn6O5F7", "space_group": "C2", "property": "band gap", "method": {"name": "HSE06, without phonons or spin–orbit coupling", "program": "dft", "known_error": "In our tests on 44 magnetic insulators of 3d metals, HSE06 missed the measured gap, mostly an edge of absorption, by 0.7 eV on average, and was usually too wide."}, "notes": ["The least direct gap is taken within one spin.", "HSE06's band edges were sought on its k-mesh, at points where the ground state's bands lie at or near their edges, and where its own levels pointed to a narrower gap. So a place that symmetry doesn't fix is usually taken from those bands, and is only rough.", "HSE06 can hold up moments and open a false gap in a compound that is really a metal, as many with one d electron or a mixed valence are.", "Coordinates of k are in the reciprocal axes of the conventional cell.", "The remaining notes are on the crystal's structure and ground state.", "r²SCAN+U can choose the wrong magnetic order, or give one to a crystal that really has none."], "caution": "The crystal's structure or ground state is in some doubt; see the notes after the results.", "structure": {"cell": {"a": 8.868, "b": 6.889, "c": 7.073, "beta": 109.64}, "sites": [["Mn", "2a", 0, 0, 0], ["Mn", "2b", 0, 0.0163, 0.5], ["Mn", "4c", 0.1493, 0.5349, 0.1677], ["Mn", "4c", 0.166, 0.5251, 0.652], ["O", "2a", 0, 0.707, 0], ["O", "4c", 0.0582, 0.5367, 0.3681], ["O", "4c", 0.1095, 0.0109, 0.307], ["F", "2a", 0, 0.3015, 0], ["F", "4c", 0.1575, 0.2159, 0.6725], ["F", "4c", 0.1826, 0.844, 0.6862], ["F", "4c", 0.2514, 0.0178, 0.044]], "relaxed_in": "r²SCAN+U (U = 1.7 eV on Mn)", "starting_structure": "a calculated one from the Materials Project"}, "values": {"band_gap_eV": 0.43, "gap_type": "indirect", "valence_top_at": "near k = (0.01, 0.65, −0.49)", "conduction_bottom_at": "zone-boundary point k = (1, 0, 0)", "least_direct_gap_eV": 0.74, "least_direct_gap_at": "near k = (0.62, 0.26, −0.46)", "sizes_of_the_largest_moments_within_atomic_spheres_μB": {"Mn": 3.99, "F": 0.11}}, "ground_state": {"method": "r²SCAN+U", "program": "dft", "energy_above_hull_meV_per_atom": 38, "band_gap_eV": 0.0, "magnetic_order": "ferromagnetic", "kind_of_order_is_decided_in_this_method": false}, "notes_on_the_results": {"notes": ["Both edges belong to the majority spin.", "The remaining notes are on the crystal's structure and ground state.", "The crystal comes out as a metal with its U, which suits insulators: a U favours moments, and an order of charges or orbitals that would open a gap can be missed."]}, "run_times": {"this_property": ["HSE06 single point with band energies, 5 runs (18 atoms, 75 k-points, spin-polarised): from 1.9 min (bands at 7 k-points) to 3.4 min (bands at 10 k-points) on 16 vCPUs (Intel Xeon), summing to 13 min.", "PBEsol+U single point, 2 runs (18 atoms, 16 k-points, spin-polarised): 8 to 9 s each on 4 vCPUs (Intel Xeon).", "PBEsol+U search for the lowest filling of the orbitals (18 atoms, 16 k-points, spin-polarised, light settings): 23 s on 4 vCPUs (Intel Xeon).", "Together these used 3.4 vCPU-hours."]}}